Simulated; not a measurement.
{"series": "Core levels after adsorption of MoCl5 on the close-packed faces of bare metals", "what_changes": "the metal", "about": "These values are gathered from the members' own records, and the series may have further members that aren't given here. A pair of members is compared in the methods that have both. The methods disagree on it if two put it in opposite orders, each by more than any stated margin, and it's otherwise too close to tell if one is within that margin. Signs are counted likewise. A percentage is null where the mean size is within the margin. Agreement between methods doesn't show that they're right.", "quantities": [{"quantity": "Mo 3d5/2 binding energy from the Fermi level, in eV", "methods_and_checks": ["Plane-wave PAW DFT in VASP 6.6.1, as the difference of total energies with and without a core hole, corrected on a surface for the hole's periodic images. Each functional takes the same structure, which r²SCAN+rVV10 in our DFT code relaxed, mostly from a learned potential's proposal. Each element's binding energies are tied to one measured line, so the functionals' agreement on their size shows little, and it's their changes between members that test them. The runs have a frozen core, and on our test molecules r²SCAN's 2p shifts of Al, Si, P and S were on average 6 to 7% larger than all-electron PySCF's, by up to 0.6 eV, and some metals' were off by as large a share or more. A small shift whose initial- and final-state parts nearly cancel can be off by a larger one. A member with unlike atoms of an element gives the sort that its note names. Unless the quantity names an element, that atom can be of another element from one member to the next, as the one that binds comes first. Outside metals each face has its own zero, its vacuum level, so a change of binding energy between faces includes that of their potentials, and spectra wouldn't show it as it stands. Members can differ in their site and coverage, and their own records have the known errors."], "members": [{"member": "bare Al(111)", "note": "3d5/2 of Mo in MoCl5, bonded to 5 Cl, and to Al of the surface; its own record has a doubt; its sort is unchecked against measurements", "r²SCAN": 228.65, "RPBE": 228.46, "PBEsol": 228.37}, {"member": "bare Co(0001)", "note": "3d5/2 of Mo in MoCl5, bonded to 5 Cl, and to 4 Co of the surface; its own record has a doubt; its sort is unchecked against measurements", "r²SCAN": 228.23, "RPBE": 228.31, "PBEsol": 228.37}, {"member": "bare Cu(111)", "note": "3d5/2 of Mo in MoCl5, bonded to 5 Cl, and to 3 Cu of the surface; its own record has a doubt; its sort is unchecked against measurements", "r²SCAN": 228.62, "RPBE": 228.46, "PBEsol": 228.41}, {"member": "bare Mo(110)", "note": "3d5/2 of Mo in MoCl5, bonded to 5 Cl, and to 2 Mo of the surface; its own record has a doubt; its sort is unchecked against measurements", "r²SCAN": 227.97, "RPBE": 227.99, "PBEsol": 228.01}, {"member": "bare Ru(0001)", "note": "3d5/2 of Mo in MoCl5, bonded to 5 Cl, and to 3 Ru of the surface; its own record has a doubt; its sort is unchecked against measurements", "r²SCAN": 228.5, "RPBE": 228.34, "PBEsol": 228.33}, {"member": "bare Rh(111)", "note": "3d5/2 of Mo in MoCl5, bonded to 5 Cl, and to 3 Rh of the surface; its own record has a doubt; its sort is unchecked against measurements", "r²SCAN": 228.77, "RPBE": 228.6, "PBEsol": 228.58}, {"member": "bare Ta(110)", "note": "3d5/2 of Mo in MoCl5, bonded to 5 Cl, and to 4 Ta of the surface; its sort is unchecked against measurements", "r²SCAN": 227.67, "RPBE": 227.65, "PBEsol": 227.67}, {"member": "bare W(110)", "note": "3d5/2 of Mo in MoCl5, bonded to 5 Cl, and to 2 W of the surface; its own record has a doubt; its sort is unchecked against measurements", "r²SCAN": 227.95, "RPBE": 227.91, "PBEsol": 227.93}, {"member": "bare Ir(111)", "note": "3d5/2 of Mo in MoCl5, bonded to 5 Cl, and to 3 Ir of the surface; its own record has a doubt; its sort is unchecked against measurements", "r²SCAN": 228.86, "RPBE": 228.7, "PBEsol": 228.68}], "agreement": {"margin": 0.1, "all methods": {"on_each_member's_sign": {"agree": 9, "disagree": 0}, "on_each_pair's_order": {"agree": 28, "disagree": 0, "too_close_to_tell": 8}}, "RPBE against r²SCAN": {"on_each_member's_sign": {"agree": 9, "disagree": 0}, "on_each_pair's_order": {"agree": 32, "disagree": 0, "too_close_to_tell": 4}, "mean_difference": -0.0889, "mean_absolute_difference_as_percent_of_the_mean_size": 0.0, "mean_absolute_difference_in_changes_between_members_as_percent_of_their_mean_size": 22.9}, "PBEsol against r²SCAN": {"on_each_member's_sign": {"agree": 9, "disagree": 0}, "on_each_pair's_order": {"agree": 28, "disagree": 0, "too_close_to_tell": 8}, "mean_difference": -0.0967, "mean_absolute_difference_as_percent_of_the_mean_size": 0.1, "mean_absolute_difference_in_changes_between_members_as_percent_of_their_mean_size": 33.1}}}, {"quantity": "Cl 2p3/2 binding energy from the Fermi level, in eV", "methods_and_checks": ["Plane-wave PAW DFT in VASP 6.6.1, as the difference of total energies with and without a core hole, corrected on a surface for the hole's periodic images. Each functional takes the same structure, which r²SCAN+rVV10 in our DFT code relaxed, mostly from a learned potential's proposal. Each element's binding energies are tied to one measured line, so the functionals' agreement on their size shows little, and it's their changes between members that test them. The runs have a frozen core, and on our test molecules r²SCAN's 2p shifts of Al, Si, P and S were on average 6 to 7% larger than all-electron PySCF's, by up to 0.6 eV, and some metals' were off by as large a share or more. A small shift whose initial- and final-state parts nearly cancel can be off by a larger one. A member with unlike atoms of an element gives the sort that its note names. Unless the quantity names an element, that atom can be of another element from one member to the next, as the one that binds comes first. Outside metals each face has its own zero, its vacuum level, so a change of binding energy between faces includes that of their potentials, and spectra wouldn't show it as it stands. Members can differ in their site and coverage, and their own records have the known errors."], "members": [{"member": "bare Al(111)", "note": "2p3/2 of Cl in MoCl5, bonded to Mo, and to Al of the surface; its sort is unchecked against measurements", "r²SCAN": 198.87, "RPBE": 198.87, "PBEsol": 198.92}, {"member": "bare Co(0001)", "note": "2p3/2 of Cl in MoCl5, bonded to Mo, and to 3 Co of the surface; its own record has a doubt; its sort is unchecked against measurements", "r²SCAN": 199.04, "RPBE": 199.0, "PBEsol": 199.02}, {"member": "bare Cu(111)", "note": "2p3/2 of Cl in MoCl5, bonded to Mo, and to 2 Cu of the surface; its sort is unchecked against measurements", "r²SCAN": 198.45, "RPBE": 198.52, "PBEsol": 198.55}, {"member": "bare Mo(110)", "note": "2p3/2 of Cl in MoCl5, bonded to Mo, and to 3 Mo of the surface; its own record has a doubt; its sort is unchecked against measurements", "r²SCAN": 199.44, "RPBE": 199.48, "PBEsol": 199.54}, {"member": "bare Ru(0001)", "note": "2p3/2 of Cl in MoCl5, bonded to Mo, and to 2 Ru of the surface; its sort is unchecked against measurements", "r²SCAN": 198.81, "RPBE": 198.87, "PBEsol": 198.94}, {"member": "bare Rh(111)", "note": "2p3/2 of Cl in MoCl5, bonded to Mo, and to 2 Rh of the surface; its own record has a doubt; its sort is unchecked against measurements", "r²SCAN": 198.59, "RPBE": 198.66, "PBEsol": 198.73}, {"member": "bare Ta(110)", "note": "2p3/2 of Cl in MoCl5, bonded to Mo, and to 3 Ta of the surface; its sort is unchecked against measurements", "r²SCAN": 199.98, "RPBE": 200.0, "PBEsol": 200.03}, {"member": "bare W(110)", "note": "2p3/2 of Cl in MoCl5, bonded to Mo, and to 3 W of the surface; its sort is unchecked against measurements", "r²SCAN": 199.56, "RPBE": 199.56, "PBEsol": 199.61}, {"member": "bare Ir(111)", "note": "2p3/2 of Cl in MoCl5, bonded to Mo, and to Ir of the surface; the mean of 2 at 197.94 and 2 at 198.34 in r²SCAN; its sort is unchecked against measurements", "r²SCAN": 198.14, "RPBE": 198.24, "PBEsol": 198.3}], "agreement": {"margin": 0.1, "all methods": {"on_each_member's_sign": {"agree": 9, "disagree": 0}, "on_each_pair's_order": {"agree": 32, "disagree": 0, "too_close_to_tell": 4}}, "RPBE against r²SCAN": {"on_each_member's_sign": {"agree": 9, "disagree": 0}, "on_each_pair's_order": {"agree": 34, "disagree": 0, "too_close_to_tell": 2}, "mean_difference": 0.0356, "mean_absolute_difference_as_percent_of_the_mean_size": 0.0, "mean_absolute_difference_in_changes_between_members_as_percent_of_their_mean_size": 7.5}, "PBEsol against r²SCAN": {"on_each_member's_sign": {"agree": 9, "disagree": 0}, "on_each_pair's_order": {"agree": 32, "disagree": 0, "too_close_to_tell": 4}, "mean_difference": 0.0844, "mean_absolute_difference_as_percent_of_the_mean_size": 0.0, "mean_absolute_difference_in_changes_between_members_as_percent_of_their_mean_size": 9.5}}}, {"quantity": "shift from the substrate's own line, of a surface atom that the species has changed, in eV", "methods_and_checks": ["Plane-wave PAW DFT in VASP 6.6.1, as the difference of total energies with and without a core hole, corrected on a surface for the hole's periodic images. Each functional takes the same structure, which r²SCAN+rVV10 in our DFT code relaxed, mostly from a learned potential's proposal. Each element's binding energies are tied to one measured line, so the functionals' agreement on their size shows little, and it's their changes between members that test them. The runs have a frozen core, and on our test molecules r²SCAN's 2p shifts of Al, Si, P and S were on average 6 to 7% larger than all-electron PySCF's, by up to 0.6 eV, and some metals' were off by as large a share or more. A small shift whose initial- and final-state parts nearly cancel can be off by a larger one. A member with unlike atoms of an element gives the sort that its note names. Unless the quantity names an element, that atom can be of another element from one member to the next, as the one that binds comes first. Outside metals each face has its own zero, its vacuum level, so a change of binding energy between faces includes that of their potentials, and spectra wouldn't show it as it stands. Members can differ in their site and coverage, and their own records have the known errors."], "members": [{"member": "bare Al(111)", "note": "2p3/2 of surface Al bonded to 6 Al, and to Cl of the species; its sort is unchecked against measurements", "r²SCAN": 0.45, "RPBE": 0.47, "PBEsol": 0.47}, {"member": "bare Co(0001)", "note": "2p3/2 of surface Co bonded to 9 Co, and to Cl and Mo of the species; its own record has a doubt; its sort is unchecked against measurements", "r²SCAN": -0.2, "RPBE": -0.18, "PBEsol": -0.17}, {"member": "bare Cu(111)", "note": "2p3/2 of surface Cu bonded to 9 Cu, and to Cl and Mo of the species; its sort is unchecked against measurements", "r²SCAN": -0.08, "RPBE": -0.08, "PBEsol": -0.07}, {"member": "bare Mo(110)", "note": "3d5/2 of surface Mo bonded to 10 Mo, and to Cl of the species; its own record has a doubt; its sort is unchecked against measurements", "r²SCAN": -0.18, "RPBE": -0.19, "PBEsol": -0.18}, {"member": "bare Ru(0001)", "note": "3d5/2 of surface Ru bonded to 9 Ru, and to Cl and Mo of the species; its sort is unchecked against measurements", "r²SCAN": -0.22, "RPBE": -0.2, "PBEsol": -0.17}, {"member": "bare Rh(111)", "note": "3d5/2 of surface Rh bonded to 9 Rh, and to Cl and Mo of the species; its own record has a doubt; its sort is unchecked against measurements", "r²SCAN": -0.16, "RPBE": -0.17, "PBEsol": -0.16}, {"member": "bare Ta(110)", "note": "4f7/2 of surface Ta bonded to 10 Ta, and to Mo and 2 Cl of the species; the mean of 2 at 0.52 and 2 at 0.76 in r²SCAN; its sort is unchecked against measurements", "r²SCAN": 0.64, "RPBE": 0.6, "PBEsol": 0.6}, {"member": "bare W(110)", "note": "4f7/2 of surface W bonded to 10 W, and to Cl of the species; its sort is unchecked against measurements", "r²SCAN": -0.16, "RPBE": -0.16, "PBEsol": -0.14}, {"member": "bare Ir(111)", "note": "4f7/2 of surface Ir bonded to 9 Ir, and to Cl and Mo of the species; its sort is unchecked against measurements", "r²SCAN": -0.2, "RPBE": -0.19, "PBEsol": -0.18}], "agreement": {"margin": 0.1, "all methods": {"on_each_member's_sign": {"agree": 8, "disagree": 0, "too_close_to_tell": 1}, "on_each_pair's_order": {"agree": 16, "disagree": 0, "too_close_to_tell": 20}}, "RPBE against r²SCAN": {"on_each_member's_sign": {"agree": 8, "disagree": 0, "too_close_to_tell": 1}, "on_each_pair's_order": {"agree": 17, "disagree": 0, "too_close_to_tell": 19}, "mean_difference": 0.00111, "mean_absolute_difference_as_percent_of_the_mean_size": 5.7, "mean_absolute_difference_in_changes_between_members_as_percent_of_their_mean_size": 7.1}, "PBEsol against r²SCAN": {"on_each_member's_sign": {"agree": 8, "disagree": 0, "too_close_to_tell": 1}, "on_each_pair's_order": {"agree": 16, "disagree": 0, "too_close_to_tell": 20}, "mean_difference": 0.0122, "mean_absolute_difference_as_percent_of_the_mean_size": 8.3, "mean_absolute_difference_in_changes_between_members_as_percent_of_their_mean_size": 8.8}}}]}